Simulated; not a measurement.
{"formula": "CoN2F2", "space_group": "P-3m1", "property": "altermagnetism and spin splitting", "method": {"name": "r²SCAN+rVV10", "program": "dft", "known_error": "Its classing of a given order agreed with a second analysis for all 137 antiferromagnets in our tests, so it is as sure as the calculated order and structure."}, "notes": ["These values belong to the calculated collinear order, which may well not be the real one, and another order would have others.", "The remaining notes are on the crystal's structure and ground state.", "Without a U, the gap in r²SCAN+rVV10 of a compound with moments on an open d shell can be several times too narrow.", "r²SCAN+rVV10 can choose the wrong magnetic order, or give one to a crystal that really has none."], "structure": {"cell": {"a": 3.197, "c": 7.674}, "sites": [["Co", "1a", 0, 0, 0], ["N", "2c", 0, 0, 0.4288], ["F", "2d", "1/3", "2/3", 0.1176]], "relaxed_in": "r²SCAN+rVV10", "starting_structure": "a calculated one from the Alexandria database"}, "values": {"is_altermagnet": false, "largest_spin_moment_within_a_sphere_μB": 2.62}, "ground_state": {"method": "r²SCAN+rVV10", "program": "dft", "energy_above_hull_meV_per_atom": 69, "magnetic_order": "antiferromagnetic"}, "notes_on_the_results": {"notes": ["In the calculated order, spins are opposed in 2/3 of the Co–Co pairs at 3.20 Å. The real crystal's pattern can be another.", "It isn't an altermagnet, since a translation takes one spin's atoms to the other's, which makes the two spins' bands the same at every k-point. None of the orders that were searched is one.", "The remaining notes are on the crystal's structure and ground state.", "The crystal's relaxation began in space group C2/m with 5 atoms in the primitive cell, and ended within 0.03 Å of the higher symmetry of space group P-3m1."]}}